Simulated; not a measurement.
{"formula": "BaMg6Zn2", "space_group": "P4/mmm", "property": "relaxed structure and formation energy", "method": {"name": "r²SCAN", "program": "dft", "known_error": "On alloys and other crystals with few anions or none in our tests, it missed measured formation enthalpies by 0.05 eV per atom and volumes by 1.5% on average. Its competing phases and elements may have used one too. Put on one zero, their energies agreed within 0.13 meV per atom in nine of ten, but about one magnetic run in fifty ended in another state."}, "notes": ["A learned potential took the relaxation's first steps, and DFT finished it. No distortion of lower symmetry was looked for, except any that an order of spins or orbitals brings, so the crystal may be unstable against one.", "The hull is built from a list of measured and predicted phases of these elements, in the same method. Most of those were relaxed by a learned potential and then loosely by DFT, which in a few left the potential's cell as it was.", "The states at the Fermi level are averaged over about 0.1 eV.", "A label such as Mg1 counts that element's sites, in the structure's order.", "The formation energy is relative to bcc Ba, hcp Mg and hcp Zn.", "Our list of phases has no other structure of this formula, so none was compared."], "structure": {"cell": {"a": 4.67, "c": 10.091}, "sites": [["Ba", "1a", 0, 0, 0], ["Mg", "1b", 0, 0, 0.5], ["Mg", "1d", 0.5, 0.5, 0.5], ["Mg", "4i", 0, 0.5, 0.2913], ["Zn", "2h", 0.5, 0.5, 0.1313]], "relaxed_in": "r²SCAN", "before_relaxation": {"source": "a calculated one from the Alexandria database", "space_group": "P4/mmm", "cell": {"a": 4.667, "c": 10.265}, "sites": [["Ba", "1a", 0, 0, 0], ["Mg", "1b", 0, 0, 0.5], ["Mg", "1d", 0.5, 0.5, 0.5], ["Mg", "4i", 0, 0.5, 0.2924], ["Zn", "2h", 0.5, 0.5, 0.1323]]}}, "values": {"formation_energy_eV_per_atom": -0.099, "energy_above_hull_meV_per_atom": 28, "cohesive_energy_eV_per_atom": 1.79, "band_gap_eV": 0.0, "states_at_fermi_level_per_eV_per_atom": 0.49, "unenhanced_sommerfeld_coefficient_mJ_per_K2_per_mol_of_atoms": 1.15, "density_g_per_cm3": 3.12, "volume_Å3_per_atom": 24.46, "magnetic_order": "none", "dimensions_of_bonding": 3, "is_polar": false, "nearest_neighbours_Å": {"Zn–Zn": 2.65, "Mg–Zn": 2.84, "Mg–Mg": 3.14, "Ba–Zn": 3.56}, "neighbours": {"Ba": "8 Zn at 3.56 Å and 8 Mg at 3.75 Å", "Mg1": "12 Mg (8 at 3.14 and 4 at 3.30 Å) [cuboctahedron]", "Mg2": "12 Mg (8 at 3.14 and 4 at 3.30 Å)", "Mg3": "2 Zn at 2.84 Å (111° apart), 8 Mg (4 at 3.14 and 4 at 3.30 Å) and 2 Ba at 3.75 Å", "Zn": "1 Zn at 2.65 Å, 4 Mg at 2.84 Å and 4 Ba at 3.56 Å"}, "lowest_mixture_of_other_formulas": [{"formula": "BaMg9Zn2", "space_group": "I4_1/amd", "share_of_atoms": 0.821, "formation_energy_eV_per_atom": -0.113, "structure_is_from": "Alexandria"}, {"formula": "BaZn5", "space_group": "Cmcm", "share_of_atoms": 0.103, "formation_energy_eV_per_atom": -0.26, "structure_is_from": "the Materials Project"}, {"formula": "BaMg2", "space_group": "P6_3/mmc", "share_of_atoms": 0.077, "formation_energy_eV_per_atom": -0.097, "structure_is_from": "the Materials Project"}], "energy_above_that_mixture_meV_per_atom": 28}, "notes_on_the_results": {"notes": ["The relaxed crystal is itself among the listed phases, one from Alexandria.", "No moments survive from a start with parallel spins."]}, "run_times": {"relaxation_and_ground_state": ["The learned potential PET-MAD, first guess at the structure, which DFT may not use (9 atoms): 11 s on 4 vCPUs (AMD EPYC).", "r²SCAN single point, 3 runs (9 atoms): from 6 s (384 k-points) to 9 s (75 k-points, spin-polarised) on 4 vCPUs, summing to 22 s.", "r²SCAN single point (9 atoms, 144 k-points, spin-polarised, light settings): 5 s on 16 vCPUs (AMD EPYC).", "r²SCAN relaxation (9 atoms, 192 k-points, 5 steps): 10 s on 4 vCPUs (Intel Xeon 6975P-C).", "r²SCAN single point with band energies (9 atoms, 196 k-points, bands at 121 k-points): 17 s on 4 vCPUs (Intel Xeon 6975P-C).", "Together these used 5.3 vCPU-minutes."]}}